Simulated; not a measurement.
{"formula": "Rb2Po5", "space_group": "C2/m", "property": "relaxed structure and formation energy", "method": {"name": "r²SCAN+rVV10", "program": "our DFT code", "known_error": "On compounds with a large volume per atom in our tests, it missed measured formation enthalpies by 0.06 eV per atom and volumes by 1.7% on average."}, "notes": ["A learned potential took the relaxation's first steps, and DFT finished it. No distortion of lower symmetry was looked for, except any that an order of spins or orbitals brings, so the crystal may be unstable against one.", "The values with spin–orbit coupling rest on a further run, with no atom moved. All the others leave it out. In our tests on six compounds, our DFT code and VASP differed by 0.01 eV per atom on average in the coupling's effect on the formation energy.", "The hull is built from a list of measured and predicted phases of these elements, in the same method. Most of those were relaxed by a learned potential and then loosely by DFT, which in a few left the potential's cell as it was.", "Without spin–orbit coupling, which lowers free atoms of Tl, Pb, Bi and Po, the cohesive energy is too high.", "The density takes Po's mass number as 209.", "A label such as Po1 counts that element's sites, in the structure's order.", "Nearly all the compounds of Po from which the hull is built are copies of like elements' compounds, so a missing competing phase is likelier than usual.", "Polonium has no stable isotope, so this crystal is radioactive."], "caution": "Some of these results are doubtful; see the notes after them.", "values": {"formation_energy_eV_per_atom": -0.56, "energy_above_hull_meV_per_atom": 1, "cohesive_energy_eV_per_atom": 2.54, "band_gap_eV": 0.0, "states_at_fermi_level_per_eV_per_atom": 0.06, "unenhanced_sommerfeld_coefficient_mJ_per_K2_per_mol_of_atoms": 0.15, "density_g_per_cm3": 6.86, "volume_Å3_per_atom": 42.04, "magnetic_order": "none", "formation_energy_with_spin_orbit_eV_per_atom": -0.504, "band_gap_with_spin_orbit_eV": 0.0, "states_at_fermi_level_with_spin_orbit_per_eV_per_atom": 0.08, "dimensions_of_bonding": 3, "is_polar": false, "nearest_neighbours_Å": {"Po–Po": 3.08, "Rb–Po": 3.79}, "neighbours": {"Rb": "9 Po at 3.79 to 3.98 Å", "Po1": "4 Po at 3.18 Å and 2 Rb at 3.87 Å", "Po2": "3 Po (1 at 3.08, 1 at 3.18 and 1 at 3.29 Å) and 4 Rb at 3.79 to 3.98 Å"}, "lowest_mixture_of_other_formulas": [{"formula": "Rb2Po3", "space_group": "Pnma", "share_of_atoms": 0.714, "formation_energy_eV_per_atom": -0.775, "structure_is_by_analogy": true}, {"formula": "Po", "space_group": "P3_221", "share_of_atoms": 0.286, "formation_energy_eV_per_atom": -0.024, "lies_below_the_elements_reference": true, "structure_is_by_analogy": true}], "energy_above_that_mixture_meV_per_atom": 1}, "structure": {"cell": {"a": 11.728, "b": 9.295, "c": 6.135, "beta": 118.35}, "sites": [["Rb", "4i", 0.3098, 0, 0.6356], ["Po", "2a", 0, 0, 0], ["Po", "8j", 0.0989, 0.2505, 0.7775]], "relaxed_in": "r²SCAN+rVV10", "before_relaxation": {"source": "a guess, made by putting other elements into another crystal's structure, with its cell estimated from like compounds, by learned potentials and a fit to DFT's volumes", "space_group": "C2/m", "cell": {"a": 12.052, "b": 9.56, "c": 5.969, "beta": 117.23}, "sites": [["Rb", "4i", 0.3229, 0, 0.6441], ["Po", "2a", 0, 0, 0], ["Po", "8j", 0.1058, 0.2409, 0.7764]]}}, "notes_on_the_results": {"notes": ["The states at the Fermi level are averaged over about 0.1 eV. Its bands overlap so little that this average may be what gives it most of them, so they and the Sommerfeld coefficient are only rough.", "The formation energy is relative to bcc Rb and simple cubic Po.", "Another structure of this formula, one built by analogy with a form of Cs₂Te₅, in space group Cmcm, lies 3 meV per atom above the crystal, which counts as a tie, and has nearly the same volume.", "The relaxed crystal is itself among the listed phases, one built by analogy with a form of Rb₂Te₅.", "No moments survive from a start with parallel spins.", "It has no gap, as the valence and conduction bands overlap, by at least 0.19 eV.", "With spin–orbit coupling it has no gap, as the valence and conduction bands overlap by at least 0.14 eV. Without it there is none, as they overlap by at least 0.19 eV. The two overlaps come from different k-points, so a change in them needn't all be the coupling's.", "Its bands, in r²SCAN+rVV10, touch or overlap only slightly, and that functional can close a real gap."]}, "run_times": {"relaxation_and_ground_state": ["The learned potential PET-MAD, first guess at the structure, which DFT may not use (7 atoms): 14 s on 4 vCPUs (AMD EPYC).", "Our DFT code, r²SCAN+rVV10 single point, 2 runs (7 atoms): 10 s (120 k-points, light settings) and 29 s (32 k-points, spin-polarised) on 4 vCPUs (AMD EPYC).", "Our DFT code, r²SCAN+rVV10 single point (7 atoms, 120 k-points, spin-polarised, light settings): 16 s on 16 vCPUs (Intel Xeon).", "Our DFT code, r²SCAN+rVV10 relaxation, unconverged (7 atoms, 120 k-points, 31 steps): 4.5 min on 16 vCPUs (Intel Xeon).", "Our DFT code, r²SCAN+rVV10 relaxation, 2 runs (7 atoms): 21 s (147 k-points, 2 steps) and 4.0 min (320 k-points, 14 steps) on 16 vCPUs (Intel Xeon).", "Our DFT code, r²SCAN+rVV10 single point with band energies, 3 runs (7 atoms, 175 k-points): from 16 s (bands at 15 k-points) to 33 s (bands at 248 k-points) on 16 vCPUs (Intel Xeon), summing to 70 s.", "Our DFT code, r²SCAN+rVV10 single point with density of states (7 atoms, 75 k-points, 600-point k-mesh for the density of states): 11 s on 16 vCPUs (AMD EPYC).", "Our DFT code, r²SCAN+rVV10+SOC single point with density of states (7 atoms, 75 k-points, 600-point k-mesh for the density of states): 1.8 min on 16 vCPUs (AMD EPYC).", "Our DFT code, r²SCAN+rVV10+SOC single point with band energies (7 atoms, 75 k-points, bands at 12 k-points): 29 s on 16 vCPUs (AMD EPYC).", "Together these used 3.5 vCPU-hours."]}}